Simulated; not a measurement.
{"formula": "La4SnCSb", "space_group": "Cmcm", "property": "plasma frequency and Fermi velocity", "method": {"name": "r²SCAN", "program": "The DFT code and BoltzTraP2 26.3.1", "known_error": "In our tests on 28 metals, its plasma frequencies missed the measured ones by 13% in the median and were mostly too high, most of all in the magnets Fe and FeSn, at 1.7 and 2.6 times the measured."}, "notes": ["BoltzTraP2 interpolated the bands from 92 irreducible k-points. The sums over the Fermi surface are at 300 K, without spin–orbit coupling. The plasma frequency is Drude's, unscreened. All electrons are taken to have one mean free path λ, which isn't calculated. Correlations that make electrons heavier are left out.", "These are the figures of the magnetic order that is given, and can change much with that order."], "caution": "The crystal's structure or ground state is in some doubt; see the notes after the results.", "structure": {"cell": {"a": 7.157, "b": 17.133, "c": 7.15}, "sites": [["La", "4c", 0, 0.0788, 0.25], ["La", "4c", 0, 0.413, 0.25], ["La", "8d", 0.25, 0.25, 0], ["Sn", "4c", 0, 0.8896, 0.25], ["C", "4c", 0, 0.2719, 0.25], ["Sb", "4c", 0, 0.612, 0.25]], "relaxed_in": "r²SCAN", "starting_structure": "a calculated one from the Alexandria database"}, "values": {"plasma_frequency_eV": 1.86, "rms_fermi_velocity_1e5_m_per_s": 2.87, "resistivity_times_mean_free_path_1e-16_ohm_m2": 43.5, "lowest_plasma_frequency_eV": 1.37, "highest_plasma_frequency_eV": 2.21, "resistivity_times_mean_free_path_along_best_axis_1e-16_ohm_m2": 30.7, "resistivity_times_mean_free_path_along_worst_axis_1e-16_ohm_m2": 73.8, "spin_polarisation_of_current_percent": 8}, "ground_state": {"method": "r²SCAN", "program": "dft", "energy_above_hull_meV_per_atom": 54, "magnetic_order": "ferromagnetic"}, "notes_on_the_results": {"notes": ["The plasma frequency is 2.21 eV along c, 1.90 along a and 1.37 along b, with a root mean square of 1.86.", "The resistivity times λ is 30.7 × 10⁻¹⁶ Ω m² along c, 43.8 along a and 73.8 along b, with a harmonic mean of 43.5.", "The mean plasma frequency is 1.37 eV for the majority spin and 1.26 eV for the minority spin, which add in squares. In these sums the two spins have 0.33 and 0.17 states per eV and atom, with root-mean-square velocities of 2.59 and 3.34 × 10⁵ m/s. With one relaxation time, the current's spin polarisation is 8%, in favour of the majority spin.", "The remaining notes are on the crystal's structure and ground state.", "DFT often gives a metal weak moments that the real one lacks, so this one's may not be real."]}, "run_times": {"this_property": ["r²SCAN single point with band energies, 3 runs (14 atoms, 200 k-points, spin-polarised): from 33 s (bands at 92 k-points) to 2.3 min (bands at 320 k-points) on 16 vCPUs, summing to 4.0 min.", "BoltzTraP2, band interpolation and Boltzmann transport, 2 runs (14 atoms): 3 s (15 bands, 42 irreducible k-points) and 4 s (16 bands, 92 irreducible k-points) on 4 vCPUs (AMD EPYC).", "Together these used 64 vCPU-minutes."]}}